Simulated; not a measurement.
{"formula": "MgNi2In2", "space_group": "Pmmn", "property": "optical response and colour of a metal", "method": {"name": "r²SCAN", "program": "dft", "known_error": "In our tests on 21 metals, its reflectance near 633 nm missed the measured one by 4 percentage points in the median, but by 19 to 28 in copper, TiN and AuAl₂, and in an earlier test by 38 in VN."}, "notes": ["The spectrum is that of independent particles, without local fields or spin–orbit coupling. The free electrons' damping isn't calculated, but taken as 0.1 eV. The transitions between bands are smeared by 0.1 eV, and their lifetimes, which would smooth peaks and dips, are left out.", "A reflectance is a flat surface's at normal incidence, and the colour is that of its mirror reflection in daylight. They and ε are means over polarisations. The film is free-standing and has that mean ε, and the sunlight is AM1.5G. The sphere is far smaller than the wavelength, and a value for a range is a mean over photon energy. The dip is the lowest clear local minimum from 390 to 750 nm, and its place is only rough.", "The lowest plasmon is taken as the first energy at which ε₁ rises through zero with an ε₂ under 2, or under 5 if that zero is sharp. The strongest peak of energy loss can lie far higher. Over 8 eV ε₁ often grazes zero, so the plasmon can be many eV wide, and another zero could have counted. Its energy hasn't been tested against measurement."], "caution": "The crystal's structure or ground state is in some doubt; see the notes after the results.", "values": {"unscreened_plasma_energy_of_free_electrons_eV": 5.93, "least_unscreened_plasma_energy_over_polarisations_eV": 5.27, "polarisation_of_plasmon_and_onset": "along a", "lowest_plasmon_eV": 12.69, "interband_onset_eV": null, "reflectance_percent": {"450 nm": 47, "550 nm": 41, "633 nm": 58, "650 nm": 60}, "permittivity_at_633_nm": {"ε1": -5.8, "ε2": 8.7}, "dip_in_reflectance": {"wavelength_nm": 510, "reflectance_percent": 38}, "interband_ε2": {"0.5 eV": 69, "0.75 eV": 28, "1 eV": 18, "1.25 eV": 14, "1.5 eV": 12, "2 eV": 8.0, "3 eV": 14, "5 eV": 6.6}, "plasmonic_quality_−ε1/ε2_at_633_nm": 0.67, "colour_CIELAB": {"L*": 73, "a*": 14, "b*": -1, "C*": 14}, "sunlight_absorbed_by_an_opaque_piece_percent": 35, "daylight_through_a_10_nm_film_percent": 44, "width_of_hyperbolic_range_eV": 0.0, "absorption_of_a_small_sphere_in_water_um2_per_um3": {"400 to 700 nm": 21, "700 to 1350 nm": 5.5}, "mean_interband_ε2_from_800_to_2500_nm": 24}, "structure": {"origin_choice": 2, "cell": {"a": 4.314, "b": 4.334, "c": 9.208}, "sites": [["Mg", "2a", 0.25, 0.25, 0.1704], ["Ni", "2b", 0.25, 0.75, 0.0117], ["Ni", "2b", 0.25, 0.75, 0.3296], ["In", "2a", 0.25, 0.25, 0.4985], ["In", "2a", 0.25, 0.25, 0.8323]], "relaxed_in": "r²SCAN", "starting_structure": "a calculated one from the Alexandria database"}, "ground_state": {"method": "r²SCAN", "program": "dft", "energy_above_hull_meV_per_atom": 42, "magnetic_order": "none"}, "notes_on_the_results": {"notes": ["The free electrons' plasma energy is 5.93 eV (6.5 along a, 5.9 along b and 5.3 along c). The plasmon is given for light polarised along a, where the crystal conducts best. That polarisation's ε₁ first rises through zero at 2.33 eV, but with an ε₂ of 8.2 that is too damped to count as a plasmon. The lowest zero that is sharp, or has little loss, is the plasmon at 12.69 eV.", "Up to 8 eV, the mean ε₂ of the transitions between bands has a local peak of 15 at 2.8 eV. For light polarised along a, the ε₂ of the transitions between bands is already over 1 at 0.3 eV, the lowest energy that is looked at, so no onset is given. A clear window, in which it stays under 1 just above the plasmon, is looked for only where the plasmon lies under 5 eV.", "At 633 nm, by axis, ε is −7.2 + 8.8i along a, −6.3 + 9.6i along b and −4.0 + 7.7i along c. Depending on the polarisation, it reflects 62% along a, 59% along b and 52% along c, a contrast of 10 points.", "Between 0.5 and 5 eV, a small sphere of it in water absorbs with its most prominent peak at 2.16 eV, where its cross-section for each volume is 27 μm² per μm³ and ε is −3.4 + 7.6i for the polarisation that absorbs most. By 5 eV that cross-section has risen further, to 81. The sphere's plasmon needs ε₁ near −3.5 and a small ε₂.", "From 2.15 eV to 2.39 eV, ε₁ is negative for one polarisation and positive for another, and that is the widest of several such stretches. But to count as hyperbolic it has to be larger in size than ε₂ in both, and no such range is 0.05 eV wide. Within that stretch it comes nearest at 2.27 eV, where ε is −1.0 + 7.8i along a, −1.7 + 8.4i along b and 1.9 + 9.2i along c.", "The remaining notes are on the crystal's structure and ground state.", "Another structure of this formula, one built by analogy with a form of MgPd₂In₂, in space group P-3m1, lies 37 meV per atom below the crystal."]}, "run_times": {"this_property": ["r²SCAN single point with independent-particle optics (10 atoms, 360 k-points, 180-point k-mesh for the optics, 148 bands, k·p interpolation between the k-points): 2.8 min on 4 vCPUs (AMD EPYC)."]}}